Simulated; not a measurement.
{"material": "Tl on ZnO(000-1)", "family": "contacts to zinc oxide and gallium oxide", "design": {"semiconductor": "ZnO", "face": "(000-1)", "contact": "Tl"}, "name": "Tl on ZnO(000-1)", "semiconductor": "ZnO", "semiconductor_face": "(000-1)", "contact": "Tl", "contact_structure": "hcp", "contact_space_group": "P6_3/mmc", "spin": "none, so any magnetic order is left out", "terminating_element": null, "segregated_element": null, "method": "Periodic cells of alternating semiconductor and contact, each with two interfaces and its own orientation of the contact, which takes the strain. The learned potential PET-MAD chose each cell's endings and arrangement. Our DFT code then relaxed all but the semiconductor's middle in r²SCAN (PAW, 480 eV). A barrier joins r²SCAN's Fermi level to the bulk's HSE06 band edges through the electrostatic potential in that middle, with spin–orbit coupling in the valence edge. It is the named face's, and the interface energy is the mean of that face's and the opposite one's. The interface energy is against the bulk semiconductor and the strained contact, whose strain energy is the learned potential's, at the chemical potentials given, which are in the middle of any range that is left free, and against the pure element for any added atoms. That with no reservoir has each cell at the potentials that favour it least, of those that the two crystals allow. A relaxation has settled once its forces are under 0.12 eV/Å and the next step promises under 0.03 eV, or once they are under 0.35 eV/Å and two steps have gained under 0.03 eV.", "check_against_measurements": {"summary": "This method failed its comparison with measurements on such contacts. Against published electron barriers of 28 contacts on ZnO and β-Ga₂O₃, it was 0.57 eV off (root mean square), and 0.28 eV too low on average. The difference between two contacts was 0.75 eV off, which is worse than the 0.25 eV of predicting none, as it makes barriers vary with the metal far more than measured ones do. Compounds and interface energies are unchecked. That comparison came before the search was made to favour stoichiometric faces, and a rerun of most of its cases was still worse than predicting none. The calculated gaps of ZnO and β-Ga₂O₃ are only 2.50 and 4.19 eV, against a measured 3.35 (as quoted in Allen's thesis, University of Canterbury, 2008) and 4.88 (as quoted by Mock et al., Physical Review B 96, 245205, 2017), so hole barriers are probably too low. So these values are this method's, and aren't known to be a real contact's.", "properties": {}}, "notes": ["with one cell, the barrier is that of the arrangement found, and another search could give a different one", "on this polar face the barrier is rough, as the potential's slope in the semiconductor's middle is followed in a straight line to the face", "every interface is clean and at 0 K; the search lets the outer 3 to 4 Å of each crystal mix, which for a reactive metal can take up most or all of the contact, as that may be only 11 Å thick", "the search is short and can miss the lowest arrangement, and the barriers have no image lowering or band bending", "the k-mesh is shifted to leave out the zone's centre, so states at a band's very edge aren't sampled; a negative barrier means that the Fermi level lies in the band, and its size is rough", "VASP supplied the band edges' small steps from the k-mesh to the true extrema, and the spin–orbit shift", "in choosing the cells, any more or less O than a stoichiometric face has was priced at whichever end of the semiconductor's range of chemical potentials favours it least", "the search could add or remove outer atoms, so the element that meets the contact needn't be the one that usually ends this face"], "electron_barrier_eV": 0.84, "hole_barrier_eV": 1.66, "hse06_band_gap_eV": 2.5, "interface_energy_J_per_m2": 0.92, "interface_energy_with_no_reservoir_J_per_m2": 0.92, "values_are": "means over the cells", "cells_without_a_result": 0, "barrier_standard_error_eV": 0.27, "barrier_standard_error_is": "from the 0.27 eV by which such a contact's cells usually scatter", "chemical_potentials_against_the_elements_eV": {"Zn": -1.64, "O": -1.64, "Tl": 0.0}, "cells": [{"contact_face": "(0001)", "contact_strains_percent": [5.8, 5.8], "area_angstrom2": 36.3, "formula": "O36Tl20Zn36", "electron_barrier_eV": 0.84, "hole_barrier_eV": 1.66, "interface_energy_J_per_m2": 0.92, "rough_electron_barrier_at_the_opposite_face_eV": -0.52, "k_mesh": [6, 6, 1], "largest_force_eV_per_angstrom": 0.068, "relaxation_settled": true, "thickest_mixed_layer_angstrom": 0.0, "contact_atoms": 20, "contact_atoms_over_3.6_angstrom_from_the_semiconductors": 12, "structure_from_the_learned_potential": {"lattice_angstrom": [[6.478, 0.0, 0.0], [3.239, 5.61, 0.0], [1.271, 1.632, 40.344]], "species": ["Tl", "Tl", "Tl", "Tl", "Tl", "Tl", "Tl", "O", "O", "Zn", "Zn", "O", "O", "Zn", "Zn", "Zn", "Zn", "O", "O", "O", "O", "Zn", "Zn", "Zn", "Zn", "Zn", "Zn", "O", "O", "O", "O", "Zn", "Zn", "Zn", "Zn", "O", "O", "O", "O", "Zn", "Zn", "Zn", "Zn", "O", "O", "O", "O", "Zn", "Zn", "Zn", "Zn", "O", "O", "O", "O", "Zn", "Zn", "Zn", "Zn", "O", "O", "O", "O", "Zn", "Zn", "Zn", "Zn", "O", "O", "O", "O", "Zn", "Zn", "Zn", "Zn", "O", "O", "O", "O", "Tl", "Tl", "Tl", "Tl", "Tl", "Tl", "Tl", "Tl", "Tl", "Tl", "Tl", "Tl", "Tl"], "cartesian_positions_angstrom": [[9.338, 3.62, -16.254], [6.079, 5.481, -16.261], [6.026, 1.693, -16.235], [3.179, 1.883, -13.42], [8.006, 4.739, -13.418], [4.746, 4.679, -13.376], [6.462, 1.93, -13.183], [4.861, 0.948, -10.111], [3.237, 3.751, -10.127], [6.486, 5.623, -10.724], [8.095, 2.814, -10.722], [1.628, 0.943, -10.112], [6.479, 3.759, -10.108], [9.719, 5.623, -10.732], [4.86, 2.818, -10.726], [1.622, 0.941, -8.097], [6.479, 3.749, -8.095], [9.719, 5.615, -7.521], [4.858, 2.815, -7.521], [1.622, 2.813, -7.521], [3.242, 0.009, -7.516], [3.24, 3.747, -8.103], [4.86, 0.943, -8.097], [0.0, 0.003, -5.516], [1.62, 2.808, -5.516], [3.239, 0.004, -5.513], [4.857, 2.808, -5.516], [4.859, 0.939, -4.922], [6.478, 3.743, -4.923], [1.62, 0.94, -4.923], [3.239, 3.744, -4.922], [4.858, 0.935, -2.929], [6.478, 3.74, -2.929], [1.619, 0.935, -2.929], [3.239, 3.74, -2.929], [0.0, 0.0, -2.296], [1.619, 2.805, -2.296], [3.239, 0.0, -2.296], [4.858, 2.805, -2.296], [0.0, 0.0, -0.316], [1.619, 2.805, -0.316], [3.239, 0.0, -0.316], [4.858, 2.805, -0.316], [4.858, 0.935, 0.316], [6.478, 3.74, 0.316], [1.619, 0.935, 0.316], [3.239, 3.74, 0.316], [4.858, 0.935, 2.296], [6.478, 3.74, 2.296], [1.619, 0.935, 2.296], [3.239, 3.74, 2.296], [0.0, 0.0, 2.929], [1.619, 2.805, 2.929], [3.239, 0.0, 2.929], [4.858, 2.805, 2.929], [-0.002, -0.005, 4.906], [1.617, 2.8, 4.906], [3.236, -0.005, 4.906], [4.856, 2.8, 4.906], [4.856, 0.931, 5.534], [6.476, 3.736, 5.533], [1.618, 0.931, 5.535], [3.237, 3.736, 5.533], [4.856, 0.927, 7.511], [6.475, 3.73, 7.51], [3.236, 3.73, 7.509], [1.617, 0.926, 7.513], [3.236, 5.601, 8.136], [4.856, 2.797, 8.137], [1.617, 2.797, 8.138], [6.476, 5.601, 8.136], [6.476, 5.595, 10.111], [1.617, 2.796, 10.114], [3.23, 5.592, 10.112], [4.853, 2.796, 10.113], [1.614, 0.922, 10.729], [6.473, 3.728, 10.744], [4.854, 0.924, 10.738], [3.234, 3.727, 10.75], [1.606, 0.884, 13.087], [6.52, 3.74, 13.122], [4.861, 0.962, 13.11], [3.239, 3.716, 13.137], [8.394, 5.216, 16.202], [5.16, 3.323, 16.238], [1.954, 1.476, 16.279], [4.109, 1.465, 18.923], [7.332, 3.379, 18.876], [4.062, 5.233, 18.873], [8.419, 5.194, 21.506], [1.921, 1.495, 21.458], [5.18, 3.375, 21.461]]}, "structure_relaxed_in_r2scan": {"lattice_angstrom": [[6.478, 0.0, 0.0], [3.239, 5.61, 0.0], [1.238, 1.722, 40.121]], "species": ["Tl", "Tl", "Tl", "Tl", "Tl", "Tl", "Tl", "O", "O", "Zn", "Zn", "O", "O", "Zn", "Zn", "Zn", "Zn", "O", "O", "O", "O", "Zn", "Zn", "Zn", "Zn", "Zn", "Zn", "O", "O", "O", "O", "Zn", "Zn", "Zn", "Zn", "O", "O", "O", "O", "Zn", "Zn", "Zn", "Zn", "O", "O", "O", "O", "Zn", "Zn", "Zn", "Zn", "O", "O", "O", "O", "Zn", "Zn", "Zn", "Zn", "O", "O", "O", "O", "Zn", "Zn", "Zn", "Zn", "O", "O", "O", "O", "Zn", "Zn", "Zn", "Zn", "O", "O", "O", "O", "Tl", "Tl", "Tl", "Tl", "Tl", "Tl", "Tl", "Tl", "Tl", "Tl", "Tl", "Tl", "Tl"], "cartesian_positions_angstrom": [[9.494, 3.74, -16.338], [6.103, 5.473, -16.175], [5.75, 1.561, -16.202], [3.299, 1.955, -13.404], [8.145, 4.784, -13.396], [4.884, 4.738, -13.229], [6.613, 1.971, -13.167], [4.851, 0.946, -10.133], [3.215, 3.742, -10.13], [6.474, 5.618, -10.751], [8.088, 2.8, -10.783], [1.611, 0.93, -10.114], [6.466, 3.746, -10.126], [9.708, 5.612, -10.769], [4.84, 2.818, -10.782], [1.607, 0.933, -8.12], [6.465, 3.739, -8.129], [9.701, 5.608, -7.519], [4.844, 2.807, -7.522], [1.604, 2.804, -7.516], [3.23, -0.0, -7.518], [3.221, 3.738, -8.129], [4.847, 0.938, -8.129], [-0.005, 0.001, -5.527], [1.614, 2.806, -5.525], [3.235, 0.001, -5.527], [4.853, 2.807, -5.529], [4.854, 0.937, -4.917], [6.472, 3.741, -4.917], [1.614, 0.935, -4.918], [3.234, 3.74, -4.917], [4.858, 0.935, -2.929], [6.478, 3.74, -2.929], [1.619, 0.935, -2.929], [3.239, 3.74, -2.929], [0.0, 0.0, -2.296], [1.619, 2.805, -2.296], [3.239, 0.0, -2.296], [4.858, 2.805, -2.296], [0.0, 0.0, -0.316], [1.619, 2.805, -0.316], [3.239, 0.0, -0.316], [4.858, 2.805, -0.316], [4.858, 0.935, 0.316], [6.478, 3.74, 0.316], [1.619, 0.935, 0.316], [3.239, 3.74, 0.316], [4.858, 0.935, 2.296], [6.478, 3.74, 2.296], [1.619, 0.935, 2.296], [3.239, 3.74, 2.296], [0.0, 0.0, 2.929], [1.619, 2.805, 2.929], [3.239, 0.0, 2.929], [4.858, 2.805, 2.929], [0.008, -0.01, 4.915], [1.628, 2.794, 4.915], [3.248, -0.01, 4.915], [4.866, 2.795, 4.915], [4.866, 0.925, 5.532], [6.486, 3.729, 5.531], [1.628, 0.924, 5.532], [3.247, 3.73, 5.531], [4.872, 0.912, 7.518], [6.491, 3.712, 7.516], [3.252, 3.715, 7.516], [1.634, 0.907, 7.518], [3.253, 5.584, 8.134], [4.871, 2.782, 8.136], [1.634, 2.778, 8.135], [6.493, 5.582, 8.133], [6.512, 5.56, 10.115], [1.648, 2.76, 10.118], [3.256, 5.567, 10.119], [4.876, 2.768, 10.122], [1.646, 0.886, 10.729], [6.501, 3.692, 10.741], [4.881, 0.896, 10.731], [3.258, 3.699, 10.742], [1.756, 0.625, 13.085], [6.665, 3.468, 13.118], [4.814, 0.986, 13.137], [3.214, 3.756, 13.154], [8.412, 5.219, 16.138], [5.132, 3.37, 16.107], [1.904, 1.479, 16.223], [4.053, 1.615, 18.728], [7.185, 3.569, 18.723], [3.898, 5.489, 18.84], [8.205, 5.284, 21.47], [2.019, 1.775, 21.283], [5.014, 3.541, 21.24]]}}], "run_times": ["structure search with the learned potential PET-MAD (92 atoms): 452 s on 16 vCPUs (AMD EPYC).", "r²SCAN relaxation in our DFT code (92 atoms): 106 s on 16 vCPUs (AMD EPYC).", "r²SCAN single point in our DFT code (92 atoms): 356 s on 16 vCPUs (AMD EPYC)."]}